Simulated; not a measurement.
{"material": "amorphous SiO₂/largely crystalline HfO₂ with an oxide layer of 75% Zr and 25% Sr", "family": "dipole layers between amorphous silica and largely crystalline hafnia", "design": {"dopant": "Sr", "codopant": "Zr", "share": 75}, "added_cations_1e14_per_cm2": {"Sr": 1.81, "Zr": 5.44}, "method": "Learned potentials made this structure. NEP89 quenched the two films, and PET-MAD relaxed them, and then, with every mass set to 25 u, melted the middle of the stack at 5000 K, held it at 3200 K for 4.5 ps, cooled it to 1400 K in 9 ps and then to 100 K, and relaxed it. r²SCAN at 500 eV (PAW, Γ point, dipole correction) then relaxed it for up to 12 steps, towards 0.12 eV/Å. Atoms tagged 0 stayed where the potentials put them, and those tagged 2 moved as one body. The undoped stacks' and crystalline oxides' values were calculated beforehand in the DFT code, with the same PAW files. A threshold shift is the vacuum step of a blank, which is the same stack with a layer of HfO₂, less this stack's.", "check_against_measurements": "This method missed its check: for six elements, differences between mean shifts were 0.32 V off, where 0.25 was allowed and predicting no change gives 0.44. That supports a large change's direction, and not its size. The other quantities are unchecked. Measured with Sr alone, in other stacks: the most negative of five caps of unknown dose (Kirsch et al., Applied Physics Letters, 2008), whose shifts were 0.25 to 0.6 V in size (Sivasubramani et al., VLSI Symposium 2007). No measured shift was compared for Zr.", "limits": "There is no silicon channel, gate metal or fixed charge, and the layer was put at the interface by hand. The potentials have no explicit long-range electrostatics. PET-MAD's energies favour large dipoles more than r²SCAN's do, so it probably exaggerates differences between layers. The slab's free faces can set its gap. The melt's height is fixed by an assumed volume for each oxide, which the added thickness mostly repeats.", "note": "This is one small glass. Its step scatters from glass to glass by 0.6 to 1.2 V, depending on the layer, so only the mean of many is a prediction. A state's shares are as the DFT code divides it among the atoms, and another division would give other shares.", "zero_of_the_shifts": "The blank only adds HfO₂ to HfO₂, which should shift nothing, yet its vacuum step lies 0.26 ± 0.05 V from that of the stack with no layer, for an unknown cause. So the zero of these shifts is unsure by about that much, and those from the blank were mostly more negative than the measured ones.", "threshold_shift_of_all_cells_V": {"mean": -0.429, "standard_error": 0.064, "cells": 127, "mean_from_the_stack_with_no_layer": -0.161}, "r2SCAN": {"vacuum_step_hafnia_less_silica_eV": -1.469, "slab_gap_eV": 3.984, "highest_filled_state_shares": {"O": 0.96, "Si": 0.0, "Hf": 0.04, "Zr": 0.0, "Sr": 0.0}, "lowest_empty_state_shares": {"O": 0.33, "Si": 0.0, "Hf": 0.24, "Zr": 0.43, "Sr": 0.01}, "threshold_shift_V": -0.176, "largest_force_left_eV_per_angstrom": 0.068, "dopants": {"Sr": {"effective_coordination_number": 5.41, "oxygen_bond_angstrom": 2.591, "share_of_its_oxygens_on_Si": 0.46, "share_of_its_oxygens_on_Hf": 0.46}, "Zr": {"effective_coordination_number": 4.91, "oxygen_bond_angstrom": 2.056, "share_of_its_oxygens_on_Si": 0.48, "share_of_its_oxygens_on_Hf": 0.52}}, "Si_O_Si_bridges": 39, "oxygens_on_one_Si": 18, "O_O_bonds": 0}, "structure_from_the_learned_potentials": {"cell_angstrom": [10.5, 10.5, 29.0], "elements": "O Si Si O O Si Si O O Si O O Si O O O O O Si O O O O O O O O O Si O O Si O O O Si Si O O O Si O O O Si O O Si O O Si Si Si O Si O O O O Si O O Si Si Si O Si Si O O O O O O Hf O Hf Hf O O O O Hf Hf O Hf O O O O O O Hf Hf O O Hf Hf O O Hf O O Hf Hf O O O O Hf Hf O O Hf O O Hf O O O O O Hf O O Hf O Hf O Hf O O O O Hf O O O Hf O O O O Hf O O O Zr O O O Zr O Zr Sr Zr O Zr O Zr O O O O Sr O", "tags": "0111010000010110100011110101010100000000111101111010001110010101110110011122112221212211122212112211221222211112112111221212121112222212112211211111111111111111111111", "positions_angstrom": [[0.079, 10.281, 7.58], [8.642, 6.902, 14.508], [7.423, 5.797, 12.035], [4.147, 2.692, 14.502], [1.404, 2.57, 7.376], [7.294, 3.832, 8.893], [5.028, 10.358, 6.944], [2.867, 2.865, 5.266], [10.083, 4.404, 7.6], [9.795, 4.608, 5.988], [2.537, 8.238, 8.349], [8.772, 4.263, 9.571], [1.362, 2.436, 5.755], [8.658, 6.282, 11.108], [7.823, 1.545, 12.216], [9.0, 10.304, 5.421], [5.955, 5.959, 11.376], [5.268, 10.115, 8.524], [1.043, 3.939, 8.176], [8.203, 4.44, 5.637], [8.69, 9.314, 9.394], [7.501, 6.712, 13.368], [1.083, 3.537, 9.703], [0.828, 8.692, 10.211], [4.459, 1.349, 6.641], [2.045, 9.04, 12.57], [0.972, 0.906, 5.364], [5.644, 7.739, 9.482], [0.024, 10.211, 5.943], [6.65, 0.856, 15.796], [4.045, 9.175, 6.412], [6.919, 2.792, 11.729], [6.815, 3.069, 7.42], [0.403, 8.743, 5.422], [2.076, 5.134, 7.781], [9.358, 0.05, 8.632], [3.682, 5.298, 8.003], [0.218, 3.483, 5.228], [10.279, 6.094, 5.539], [7.656, 1.917, 5.302], [5.561, 6.175, 9.802], [4.276, 8.669, 13.767], [1.552, 0.552, 11.063], [5.411, 2.687, 12.298], [0.621, 7.326, 6.162], [4.07, 5.533, 9.574], [7.59, 4.187, 12.372], [5.36, 9.275, 9.946], [9.983, 9.745, 12.256], [2.228, 7.192, 5.951], [3.631, 9.492, 12.543], [4.264, 2.882, 6.112], [7.805, 0.562, 6.166], [8.265, 0.832, 7.711], [9.785, 5.269, 10.446], [6.747, 2.875, 10.102], [6.538, 5.282, 8.86], [6.435, 10.212, 6.162], [4.238, 3.925, 7.37], [1.461, 3.743, 16.669], [4.31, 6.599, 7.25], [0.505, 6.207, 9.854], [3.308, 7.849, 6.96], [4.016, 2.17, 12.939], [1.086, 7.604, 9.066], [9.62, 1.052, 9.93], [7.058, 3.302, 5.85], [0.953, 9.621, 11.523], [4.674, 6.224, 15.314], [5.545, 3.432, 5.233], [0.199, 7.421, 7.746], [2.832, 4.434, 17.166], [3.866, 7.187, 20.167], [4.769, 1.945, 17.655], [4.156, 3.762, 22.246], [0.274, 3.764, 23.721], [1.9, 0.18, 17.064], [6.154, 6.253, 16.513], [5.571, 5.516, 21.763], [3.041, 5.511, 21.958], [2.715, 0.26, 23.769], [9.505, 3.734, 20.124], [6.819, 2.011, 23.347], [3.379, 5.61, 18.777], [8.293, 5.512, 21.959], [6.82, 9.01, 23.347], [8.031, 9.148, 18.15], [10.032, 6.108, 14.238], [6.726, 0.729, 19.299], [7.965, 7.26, 23.77], [5.524, 3.764, 23.718], [5.568, 2.014, 21.761], [3.726, 8.151, 15.665], [1.57, 9.009, 23.348], [5.549, 8.952, 18.93], [1.618, 9.675, 18.82], [1.57, 5.51, 23.349], [4.157, 7.262, 22.248], [10.475, 9.954, 16.836], [0.042, 7.364, 17.553], [1.57, 2.011, 23.347], [0.274, 0.264, 23.72], [8.189, 5.342, 18.46], [9.407, 3.762, 22.247], [9.406, 7.263, 22.247], [0.273, 7.266, 23.723], [0.319, 2.015, 21.763], [8.05, 6.151, 15.836], [1.26, 4.009, 15.044], [7.197, 9.109, 20.058], [6.61, 5.342, 19.866], [3.042, 9.01, 21.959], [1.59, 5.518, 19.413], [10.099, 8.994, 18.71], [7.965, 0.26, 23.769], [8.639, 2.261, 17.677], [5.098, 2.045, 19.625], [1.514, 2.114, 16.882], [2.715, 7.258, 23.771], [3.042, 2.013, 21.958], [9.71, 7.425, 20.032], [8.292, 9.012, 21.958], [8.43, 2.003, 19.595], [2.716, 3.761, 23.772], [9.161, 0.062, 20.066], [9.406, 0.262, 22.245], [3.318, 7.43, 17.687], [5.498, 2.455, 15.961], [6.845, 3.275, 19.769], [4.155, 0.262, 22.246], [5.523, 0.266, 23.719], [0.321, 5.516, 21.764], [8.292, 2.013, 21.957], [5.523, 7.265, 23.722], [3.569, 8.904, 19.2], [0.32, 9.015, 21.763], [6.495, 4.097, 16.35], [7.103, 7.201, 20.275], [6.82, 5.51, 23.348], [5.57, 9.015, 21.764], [5.9, 8.282, 16.274], [5.472, 5.765, 18.315], [7.966, 3.76, 23.771], [10.196, 5.549, 19.361], [6.513, 9.841, 10.911], [3.903, 9.918, 17.146], [4.048, 0.342, 20.09], [10.165, 4.003, 13.784], [2.77, 2.99, 12.28], [0.082, 2.154, 13.108], [0.095, 4.396, 17.383], [0.504, 7.995, 15.721], [2.013, 9.457, 15.49], [8.579, 4.05, 16.867], [3.132, 5.161, 13.918], [1.019, 2.396, 11.33], [9.128, 8.415, 14.833], [8.408, 10.357, 11.113], [3.855, 0.581, 12.875], [6.235, 9.958, 17.291], [4.084, 9.229, 10.987], [8.863, 3.243, 15.017], [10.393, 4.42, 11.742], [4.277, 3.928, 19.997], [9.128, 0.708, 14.631], [2.109, 6.988, 15.139]]}, "structure_after_r2SCAN": {"cell_angstrom": [10.5, 10.5, 29.0], "elements": "O Si Si O O Si Si O O Si O O Si O O O O O Si O O O O O O O O O Si O O Si O O O Si Si O O O Si O O O Si O O Si O O Si Si Si O Si O O O O Si O O Si Si Si O Si Si O O O O O O Hf O Hf Hf O O O O Hf Hf O Hf O O O O O O Hf Hf O O Hf Hf O O Hf O O Hf Hf O O O O Hf Hf O O Hf O O Hf O O O O O Hf O O Hf O Hf O Hf O O O O Hf O O O Hf O O O O Hf O O O Zr O O O Zr O Zr Sr Zr O Zr O Zr O O O O Sr O", "tags": "0111010000010110100011110101010100000000111101111010001110010101110110011122112221212211122212112211221222211112112111221212121112222212112211211111111111111111111111", "positions_angstrom": [[0.079, 10.281, 7.58], [8.475, 6.893, 14.441], [7.344, 5.79, 11.992], [3.956, 2.685, 14.409], [1.404, 2.57, 7.376], [7.259, 3.847, 8.874], [5.028, 10.358, 6.944], [2.867, 2.865, 5.266], [10.083, 4.404, 7.6], [9.795, 4.608, 5.988], [2.537, 8.238, 8.349], [8.729, 4.27, 9.54], [1.362, 2.436, 5.755], [8.592, 6.281, 11.089], [7.688, 1.55, 12.172], [9.0, 10.304, 5.421], [5.892, 5.927, 11.321], [5.268, 10.115, 8.524], [1.043, 3.939, 8.176], [8.203, 4.44, 5.637], [8.672, 9.336, 9.403], [7.326, 6.71, 13.313], [1.063, 3.544, 9.695], [0.783, 8.693, 10.166], [4.459, 1.349, 6.641], [1.998, 8.988, 12.507], [0.972, 0.906, 5.364], [5.632, 7.735, 9.443], [0.024, 10.211, 5.943], [6.443, 0.847, 15.704], [4.045, 9.175, 6.412], [6.798, 2.803, 11.698], [6.815, 3.069, 7.42], [0.403, 8.743, 5.422], [2.076, 5.134, 7.781], [9.358, 0.05, 8.632], [3.682, 5.298, 8.003], [0.218, 3.483, 5.228], [10.279, 6.094, 5.539], [7.656, 1.917, 5.302], [5.538, 6.177, 9.758], [4.21, 8.667, 13.701], [1.513, 0.518, 11.042], [5.282, 2.714, 12.246], [0.621, 7.326, 6.162], [4.045, 5.536, 9.566], [7.516, 4.18, 12.353], [5.342, 9.259, 9.93], [9.929, 9.701, 12.206], [2.228, 7.192, 5.951], [3.569, 9.477, 12.474], [4.264, 2.882, 6.112], [7.805, 0.562, 6.166], [8.265, 0.832, 7.711], [9.731, 5.287, 10.413], [6.671, 2.909, 10.075], [6.51, 5.298, 8.805], [6.435, 10.212, 6.162], [4.238, 3.925, 7.37], [1.23, 3.718, 16.538], [4.31, 6.599, 7.25], [0.478, 6.21, 9.853], [3.308, 7.849, 6.96], [3.874, 2.158, 12.847], [1.084, 7.594, 9.058], [9.617, 1.073, 9.929], [7.058, 3.302, 5.85], [0.901, 9.596, 11.49], [4.476, 6.194, 15.202], [5.545, 3.432, 5.233], [0.199, 7.421, 7.746], [2.6, 4.42, 17.013], [3.6, 7.152, 20.021], [4.525, 1.936, 17.504], [3.886, 3.725, 22.09], [0.004, 3.728, 23.564], [1.695, 0.166, 16.944], [5.957, 6.239, 16.394], [5.302, 5.48, 21.607], [2.772, 5.475, 21.802], [2.446, 0.224, 23.613], [9.254, 3.686, 19.967], [6.55, 1.974, 23.19], [3.125, 5.592, 18.613], [8.023, 5.476, 21.802], [6.551, 8.974, 23.191], [7.79, 9.117, 18.006], [9.85, 6.091, 14.146], [6.473, 0.703, 19.109], [7.695, 7.224, 23.614], [5.255, 3.728, 23.562], [5.299, 1.978, 21.605], [3.54, 8.121, 15.547], [1.301, 8.973, 23.192], [5.306, 8.902, 18.813], [1.388, 9.664, 18.688], [1.3, 5.474, 23.193], [3.887, 7.226, 22.092], [10.26, 9.977, 16.711], [-0.152, 7.365, 17.408], [1.3, 1.974, 23.19], [0.005, 0.228, 23.564], [7.939, 5.314, 18.346], [9.138, 3.725, 22.09], [9.137, 7.227, 22.091], [0.004, 7.23, 23.566], [0.05, 1.979, 21.607], [7.878, 6.147, 15.762], [1.032, 3.97, 14.921], [6.959, 9.014, 19.903], [6.332, 5.282, 19.719], [2.773, 8.974, 21.802], [1.346, 5.479, 19.274], [9.868, 8.977, 18.552], [7.696, 0.224, 23.613], [8.408, 2.226, 17.527], [4.856, 2.015, 19.476], [1.289, 2.094, 16.762], [2.445, 7.222, 23.615], [2.772, 1.977, 21.801], [9.444, 7.408, 19.877], [8.022, 8.976, 21.802], [8.184, 1.959, 19.439], [2.446, 3.724, 23.616], [8.928, 0.038, 19.912], [9.136, 0.226, 22.089], [3.059, 7.416, 17.55], [5.308, 2.451, 15.845], [6.604, 3.228, 19.64], [3.886, 0.226, 22.09], [5.254, 0.229, 23.563], [0.052, 5.48, 21.608], [8.023, 1.976, 21.8], [5.254, 7.228, 23.566], [3.33, 8.873, 19.07], [0.051, 8.978, 21.606], [6.288, 4.092, 16.239], [6.851, 7.132, 20.166], [6.551, 5.474, 23.192], [5.301, 8.978, 21.608], [5.682, 8.259, 16.185], [5.224, 5.768, 18.175], [7.696, 3.724, 23.615], [9.954, 5.52, 19.249], [6.487, 9.779, 10.93], [3.698, 9.906, 17.033], [3.804, 0.319, 19.94], [9.936, 3.962, 13.674], [2.614, 2.931, 12.185], [-0.127, 2.118, 13.02], [-0.128, 4.369, 17.261], [0.337, 7.963, 15.574], [1.826, 9.425, 15.383], [8.367, 4.044, 16.761], [2.911, 5.11, 13.814], [0.845, 2.326, 11.256], [8.95, 8.41, 14.737], [8.355, 10.373, 11.12], [3.78, 0.565, 12.802], [5.968, 9.959, 17.189], [4.039, 9.216, 10.926], [8.633, 3.228, 14.924], [10.314, 4.415, 11.687], [4.046, 3.915, 19.834], [8.914, 0.7, 14.759], [1.935, 6.958, 14.982]]}, "run_times": ["melt and quench of 2 cells with the learned potential PET-MAD, 64 runs (166 atoms): 2,000 to 5,212 s each on 4 vCPUs (AMD EPYC, Intel Xeon).", "r²SCAN relaxation, 128 runs (166 atoms): 101 to 847 s each on 16 vCPUs (AMD EPYC, Intel Xeon).", "HSE06 single point, 4 runs (166 atoms): 490 to 643 s each on 16 vCPUs (AMD EPYC)."]}